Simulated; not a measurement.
{"formula": "WPt12Cu3", "space_group": "P4/mmm", "property": "orbital make-up of the electronic states", "method": {"name": "r²SCAN, with Löwdin's projections of the states", "program": "our DFT code", "known_error": "In our tests on 61 crystals, our DFT code and VASP agreed within 0.05 eV on a centre and 1 point on a share nine times in ten, but another choice of orbitals often changes a share by 10 to 60% of itself, and typically moves a centre by 0.1 eV, or by 0.3 for an early metal's d and 0.7 for a metal's p."}, "notes": ["Our DFT code projects the states on free atoms' orbitals, made orthogonal by Löwdin's method, and our own script averages over energy, so counts and shares are approximate.", "A shell's centre is the mean energy of the middle 80% of its filled states, over all its element's atoms, and its marks are the means around their 10% and 90% points. Its count includes its share of the bonds, so a formally empty shell has one too.", "Energies are from the Fermi level, and states are counted down to −12 eV, or −17 for W 5d. A shell may have gaps between its marks, so its centre is a mean and needn't be a level. Weight in a distant band can pull a mark far out, and the centre too.", "Densities of states are of both spins, and are converged to about 5%, except beside narrow peaks and in dips. Those at the Fermi level are averaged over about 0.1 eV, so beside a steep edge they take in its tail.", "The rest of the states lies in shells that aren't named, such as most elements' outer s, or in no orbital, as between the atoms. Most metals' empty p shells aren't projected on, so their neighbours' counts and shares take in part of that weight.", "These states are calculated without spin–orbit coupling, which would split Pt 5d and W 5d."], "structure": {"cell": {"a": 3.899, "c": 15.41}, "sites": [["W", "1a", 0, 0, 0], ["Pt", "1c", 0.5, 0.5, 0], ["Pt", "1d", 0.5, 0.5, 0.5], ["Pt", "2h", 0.5, 0.5, 0.2515], ["Pt", "4i", 0, 0.5, 0.1249], ["Pt", "4i", 0, 0.5, 0.376], ["Cu", "1b", 0, 0, 0.5], ["Cu", "2g", 0, 0, 0.2543]], "relaxed_in": "r²SCAN", "starting_structure": "a calculated one from the Alexandria database"}, "values": {"filled_shells": {"W 5d": {"electrons_per_atom": 4.8, "centre_eV": -4.13, "lower_mark_eV": -7.1, "upper_mark_eV": -0.8}, "Pt 5d": {"electrons_per_atom": 8.9, "centre_eV": -3.65, "lower_mark_eV": -6.3, "upper_mark_eV": -0.9}, "Cu 3d": {"electrons_per_atom": 9.7, "centre_eV": -2.26, "lower_mark_eV": -4.1, "upper_mark_eV": -0.9}}, "states_at_the_fermi_level_per_eV_per_atom": 0.77, "mean_states_per_eV_per_atom_in_ranges_from_the_fermi_level": {"−1.5 to 0 eV": 1.17, "−0.3 to 0 eV": 0.76, "0 to 0.3 eV": 0.85, "0 to 1.5 eV": 0.56}, "shares_at_the_fermi_level_percent": {"Pt 5d": 75, "W 5d": 7, "Cu 3d": 7, "the rest": 12}, "states_at_the_fermi_level_per_eV_per_atom_of_its_element": {"W 5d": 0.84, "Pt 5d": 0.77, "Cu 3d": 0.27}}, "ground_state": {"method": "r²SCAN", "program": "our DFT code", "energy_above_hull_meV_per_atom": 29, "magnetic_order": "none"}, "notes_on_the_results": {"notes": ["Within 1.5 eV of the Fermi level the density of states, per eV and atom and averaged over about 0.1 eV, is highest (1.83) at −0.85 eV. Within 1.5 eV of the Fermi level it is lowest (0.35) at +0.85 eV."]}, "run_times": {"this_property": ["Our DFT code, r²SCAN single point with density of states (16 atoms, 243 k-points, 1,445-point k-mesh for the density of states): 43 s on 16 vCPUs (Intel Xeon)."]}}